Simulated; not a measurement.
{"formula": "Lu(CH3ON)2(HCO2)3", "space_group": "C2", "property": "electronic permittivity and Born charges", "method": {"name": "HSE06 perturbation theory, with the ions held, on the structure from r²SCAN", "program": "dft", "known_error": "In our tests of HSE06 on 19 crystals without moments, the electronic permittivity was typically 2% from the measured one, and at worst 35% too low, but no tested crystal was molecular or hydrogen-bonded."}, "notes": ["The indices and the reflectance, at normal incidence, hold well below the gap and above the vibrations, and the polarisability is by Clausius and Mossotti's relation. A single permittivity is a mean over directions, and the single index and the reflectance follow from the mean electronic permittivity. The principal indices are listed lowest first, and the birefringence is their spread.", "Tensors have x along a and y in the plane of a and b, and a Born tensor is that of the atom at its site's listed position, with a row for each direction of the field. An element's sites are numbered in the structure's order.", "The structure's stability wasn't tested in HSE06.", "The remaining notes are on the crystal's structure and ground state.", "Another structure of this formula may hold other molecules, as an isomer does, and then isn't a form of the same compound.", "The gap in r²SCAN is typically 20 to 30% too narrow, by our tests."], "caution": "The crystal's structure or ground state is in some doubt; see the notes after the results.", "values": {"electronic_permittivity": 2.51, "refractive_index": 1.59, "principal_refractive_indices": [1.558, 1.596, 1.601], "birefringence": 0.043, "reflectance_below_the_gap": 0.051, "electronic_polarisability_Å3_per_formula_unit": 19.2, "electronic_permittivity_tensor": [[2.44, 0, 0.04], [0, 2.55, 0], [0.04, 0, 2.55]], "born_charges_e": [{"site": "N", "mean": -1.02, "tensor": [[-0.63, 0.02, -0.11], [0.24, -1.09, 0.69], [-0.27, 0.33, -1.34]]}, {"site": "H1", "mean": 0.07, "tensor": [[0.18, 0, 0.05], [0, -0.1, 0], [0.03, 0, 0.12]]}, {"site": "H2", "mean": 0.04, "tensor": [[0.08, -0.1, -0.09], [-0.11, 0.02, -0.09], [-0.09, -0.07, 0.02]]}, {"site": "H3", "mean": 0.45, "tensor": [[0.44, 0.12, -0.03], [0.18, 0.68, 0.08], [-0.11, -0.02, 0.23]]}, {"site": "H4", "mean": 0.0, "tensor": [[0.04, 0.01, -0.06], [0.01, 0.06, 0.15], [-0.04, 0.16, -0.12]]}, {"site": "H5", "mean": 0.49, "tensor": [[0.42, 0, 0.09], [-0.03, 0.28, 0.15], [0.17, 0.26, 0.78]]}, {"site": "Lu", "mean": 4.12, "tensor": [[4.44, 0, -0.18], [0, 3.9, 0], [-0.02, 0, 4.03]]}, {"site": "C1", "mean": 1.62, "tensor": [[0.67, 0, -0.98], [0, 1.17, 0], [-1.05, 0, 3.0]]}, {"site": "C2", "mean": 1.43, "tensor": [[0.56, 0.13, 0.29], [0.22, 2.36, -0.89], [0.24, -1.14, 1.37]]}, {"site": "C3", "mean": 1.69, "tensor": [[2.72, 1.16, 0.24], [1.28, 1.26, -0.41], [0.14, -0.41, 1.08]]}, {"site": "O1", "mean": -1.52, "tensor": [[-0.96, -0.26, 0.59], [-0.12, -1.19, -0.06], [0.65, 0.5, -2.41]]}, {"site": "O2", "mean": -1.39, "tensor": [[-0.77, -0.05, -0.1], [-0.28, -2.29, 0.45], [0.01, 0.99, -1.12]]}, {"site": "O3", "mean": -1.43, "tensor": [[-2.37, 0.49, -0.57], [0.81, -0.97, 0.19], [-0.15, -0.1, -0.94]]}, {"site": "O4", "mean": -1.63, "tensor": [[-2.16, -1.15, 0.3], [-1.03, -1.6, 0.35], [-0.03, 0.22, -1.13]]}]}, "structure": {"cell": {"a": 11.142, "b": 7.02, "c": 6.472, "beta": 108.87}, "sites": [["N", "4c", 0.151, 0, 0.9665], ["H", "2a", 0, 0.3938, 0], ["H", "4c", 0.0089, 0.0236, 0.6787], ["H", "4c", 0.1245, 0.8623, 0.9706], ["H", "4c", 0.1867, 0.8456, 0.3822], ["H", "4c", 0.2208, 0.0586, 0.094], ["Lu", "2b", 0, 0.4818, 0.5], ["C", "2a", 0, 0.5492, 0], ["C", "4c", 0.0873, 0.1008, 0.7954], ["C", "4c", 0.2378, 0.7782, 0.5399], ["O", "4c", 0.0037, 0.6335, 0.83], ["O", "4c", 0.111, 0.2695, 0.7627], ["O", "4c", 0.1478, 0.3156, 0.3708], ["O", "4c", 0.1743, 0.6672, 0.6187]], "relaxed_in": "r²SCAN", "starting_structure": "a measured one from the Crystallography Open Database"}, "ground_state": {"method": "r²SCAN", "program": "dft", "energy_above_hull_meV_per_atom": 119, "magnetic_order": "none"}, "notes_on_the_results": {"notes": ["The remaining notes are on the crystal's structure and ground state.", "Another structure of this formula, a measured one (COD 4512642) in space group C222_1, lies 7 meV per atom below the crystal."]}, "run_times": {"this_property": ["HSE06 single point (25 atoms, 12 k-points): 7 s on 16 vCPUs (AMD EPYC).", "HSE06 DFPT permittivity and Born charges with their ground state (25 atoms, 12 k-points, further k-points of its own for the field's response): 68 s on 16 vCPUs (Intel Xeon).", "Together these used 20 vCPU-minutes."]}}